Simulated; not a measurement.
{"formula": "Na3La2AcSe6", "space_group": "C2/m", "property": "effective masses", "method": {"name": "r²SCAN+rVV10 without spin–orbit coupling or phonons, as the bare bands' conductivity masses, averaged over each edge's carriers at 300 K", "program": "The DFT code and BoltzTraP2 26.3.1", "known_error": "In our tests against HSE06 with spin–orbit coupling, r²SCAN's mean masses were 8% off for the electrons of 12 semiconductors and 13% off for the holes of nine, which were mostly too light."}, "notes": ["A carrier's mass is the harmonic mean over directions.", "The distance to the next band is the least at one k-point, among the states within 0.1 eV of the edge.", "Spin–orbit coupling on its heavy atoms can change the masses markedly.", "Coordinates of k are in the reciprocal axes of the conventional cell.", "The remaining notes are on the crystal's structure and ground state.", "The gap in r²SCAN+rVV10 is typically 20 to 30% too narrow, by our tests."], "caution": "Some of these results are doubtful; see the notes after them.", "values": {"electron_mass_mₑ": 0.59, "electron_masses_by_direction_mₑ": {"at 9° from [10−1]": 0.62, "across that direction": 0.57}, "electron_density_of_states_mass_mₑ": 1.3, "effective_density_of_conduction_states_at_300_K_per_cm3": 3.6e+19, "conduction_bottom_at": "zone-boundary point k = (0, 1, 0)", "distance_to_the_next_conduction_band_eV": 0.27, "hole_mass_mₑ": 1.4, "hole_masses_by_direction_mₑ": {"normal to the ab plane": 0.81, "along a": 2.2, "along b": 2.2}, "hole_density_of_states_mass_mₑ": 4.1, "effective_density_of_valence_states_at_300_K_per_cm3": 2.1e+20, "valence_top_at": "near k = (0, 0.4, 0)", "distance_to_the_next_valence_band_eV": 0.04}, "structure": {"cell": {"a": 7.616, "b": 13.192, "c": 7.31, "beta": 110.34}, "sites": [["Na", "2a", 0, 0, 0], ["Na", "4g", 0, 0.3333, 0], ["La", "4h", 0, 0.1667, 0.5], ["Ac", "2d", 0, 0.5, 0.5], ["Se", "4i", 0.2412, 0, 0.7455], ["Se", "8j", 0.2483, 0.1703, 0.2561]], "relaxed_in": "r²SCAN+rVV10", "starting_structure": "a calculated one from the Alexandria database"}, "ground_state": {"method": "r²SCAN+rVV10", "program": "dft", "energy_above_hull_meV_per_atom": 2, "magnetic_order": "none"}, "notes_on_the_results": {"notes": ["With spin–orbit coupling the valence top is at Γ, so the holes' masses may differ from these."]}, "run_times": {"this_property": ["r²SCAN+rVV10 single point with band energies, 6 runs (12 atoms, 30 k-points): from 13 s (bands at 55 k-points) to 60 s (bands at 320 k-points) on 16 vCPUs, summing to 4.3 min.", "r²SCAN+rVV10 single point with band energies (12 atoms, 30 k-points, bands at 1 k-point): 45 s on 4 vCPUs (Intel Xeon).", "BoltzTraP2, band interpolation and Boltzmann transport (12 atoms, 8 bands, 637 irreducible k-points): 28 s on 4 vCPUs (AMD EPYC).", "Together these used 74 vCPU-minutes."]}}